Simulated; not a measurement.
{"formula": "Sc2NiIrIn4", "space_group": "Amm2", "property": "electric field gradients and quadrupole couplings", "method": {"name": "r²SCAN", "program": "our DFT code", "known_error": "These runs use's own PAW data, which differ from the ground state's."}, "notes": ["The gradients are for atoms at rest. Vzz is the tensor's principal value of largest size. A coupling is the size of eQVzz/h, for the isotope's tabulated quadrupole moment Q (Stone, IAEA, INDC(NDS)-0833, 2021). A site's number counts its element's sites in the structure's order.", "Spin–orbit coupling is left out, which can move the gradients at and beside Ir and In. In our tests it moved some heavy elements' by next to nothing, and Bi's in Bi₂Se₃ by over half."], "caution": "Some of these results are doubtful; see the notes after them.", "values": {"sites": {"Sc1": {"Vzz_1e21_V_per_m2": 3.68, "asymmetry": 0.75, "isotope": "45Sc", "quadrupole_coupling_size_MHz": 19.6, "highest_NQR_line_MHz": 3.94}, "Sc2": {"Vzz_1e21_V_per_m2": 5.3, "asymmetry": 0.81, "isotope": "45Sc", "quadrupole_coupling_size_MHz": 28.2, "highest_NQR_line_MHz": 5.61}, "Ni": {"Vzz_1e21_V_per_m2": 1.3, "asymmetry": 0.9, "isotope": "61Ni", "quadrupole_coupling_size_MHz": 5.08, "highest_NQR_line_MHz": 2.87}, "Ir": {"Vzz_1e21_V_per_m2": 6.8, "asymmetry": 0.28, "Vzz_axis": "along a", "isotope": "191Ir", "quadrupole_coupling_size_MHz": 134, "highest_NQR_line_MHz": 67.9}, "In1": {"Vzz_1e21_V_per_m2": 7.66, "asymmetry": 0.45, "isotope": "115In", "quadrupole_coupling_size_MHz": 143, "highest_NQR_line_MHz": 23.4}, "In2": {"Vzz_1e21_V_per_m2": 9.66, "asymmetry": 0.23, "isotope": "115In", "quadrupole_coupling_size_MHz": 180, "highest_NQR_line_MHz": 29.9}}}, "structure": {"cell": {"a": 7.629, "b": 4.163, "c": 9.93}, "sites": [["Sc", "2a", 0, 0, 0], ["Sc", "2b", 0.5, 0, 0.1432], ["Ni", "2a", 0, 0, 0.2833], ["Ir", "2b", 0.5, 0, 0.8459], ["In", "4c", 0.1925, 0, 0.7078], ["In", "4c", 0.2909, 0, 0.427]], "relaxed_in": "r²SCAN", "starting_structure": "a calculated one from the Open Quantum Materials Database"}, "ground_state": {"method": "r²SCAN", "program": "our DFT code", "energy_above_hull_meV_per_atom": 50, "magnetic_order": "none"}, "notes_on_the_results": {"notes": ["By Löwdin's projections in our DFT code, Ir's d orbitals hold 8.23 electrons, and dxy + dx²−y² − (dxz + dyz)/2 − dz² is +0.07, with z along the axis of Vzz. These counts move charge from anions to cations, so they compare only between sites with like neighbours, and to about 0.03 electron. A positive imbalance makes Vzz more positive, but uneven p orbitals, which aren't counted, often outweigh it.", "The gradient at Ir is less sure than the known error says.", "The gradient at Ni is less sure than the known error says. In our repeats of gradients over 0.3 × 10²¹ V/m² that passed our other checks, our DFT code's and VASP's sizes differed by over a quarter at 17 of 48 sites of Ni, against 4% of the sites of most other elements.", "At Sc1, Sc2, Ni, In1 and In2, a coarser mesh of k-points may change the gradient by up to a quarter, or by 0.04 × 10²¹ V/m² where it is small.", "Where the asymmetry is near 1, Vzz's sign and axis say little."]}, "run_times": {"this_property": ["Our DFT code, r²SCAN single point with electric field gradients (8 atoms, 2,520 k-points): 76 s on 4 vCPUs (Intel Xeon).", "Our DFT code, r²SCAN single point with electric field gradients on a coarser k-mesh as a check (8 atoms, 1,344 k-points): 1.8 min on 4 vCPUs (Intel Xeon).", "Our DFT code, r²SCAN single point (8 atoms, 600 k-points): 52 s on 4 vCPUs (Intel Xeon).", "Together these used 16 vCPU-minutes."]}}